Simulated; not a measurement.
{"material": "amorphous Si₀.₆Mg₀.₄O₁.₁₆N₀.₂₉ on monolayer MoS₂", "family": "amorphous insulators on monolayer channels", "design": {"channel": "MoS2", "host": "Si", "guest": "Mg", "share": 0.4, "nitrogen": 0.2}, "what": "one cell of amorphous Si₀.₆Mg₀.₄O₁.₁₆N₀.₂₉", "formula": "Mg20N14O59Si30", "method": "Quenched from the melt with the learned potential PET-MAD, which also gave the vibrations, and relaxed with its cell in r²SCAN (our DFT code). The gap with vibrations is from one snapshot, so its difference from the gap at rest is noisy. A gap is at Γ. It passes over one filled level for every 20 anions, and up to as many empty ones that are spread over fewer than ten atoms. The optical permittivity is from r²SCAN in VASP.", "check_against_measurements": {"summary": "This method failed its check, against 20 barriers for holes by photoemission on MoS₂ and WS₂ of one or more layers. A change of insulator was 1.31 eV off (root mean square), where 0.5 was allowed and predicting no change gives 1.28. The values were 1.0 eV off, and the worst, one each of TiO₂ and ZnO, 2.5 eV. Three changes of channel on silica were 0.95 eV off, against 0.57. Six conduction edges by internal photoemission were from 0.4 eV too low to 1.4 eV too high. These figures are from before hydrogen was tethered to the anions in the melt. The channel's gap, which the barrier for electrons subtracts, is unchecked, as are the density, the permittivity and the bonds.", "properties": {}}, "caveats": ["By our own rule, a cell is partly crystallised if its cations' strongest Bragg peak is over half a perfect crystal's. Glassy ones have 0.15 to 0.4 of it, and some lie between.", "The hybrid's gaps of these glasses can miss those of real films by about 2 eV either way. Silica's is 9.9 eV against a measured 8.9 (Afanas'ev and Stesmans, 2000)."], "quench_ps": 13.8, "partly_crystallised": false, "density_g_cm3": 2.547, "optical_permittivity_zz": 2.604, "gap_ev": {"r2scan": 3.908, "hse06": 4.846, "dielectric_dependent_pbe0": 6.829, "dielectric_dependent_pbe0_with_vibrations": 6.363}, "cations": {"Mg": {"anions_around": 4.5, "median_bond_angstrom": 2.034}, "Si": {"anions_around": 4.033, "median_bond_angstrom": 1.645}}, "largest_force_left_ev_angstrom": 0.045, "structure_from_learned_potential": {"lattice_angstrom": [[11.724, 0.0, 0.0], [0.0, 11.724, 0.0], [0.0, 0.0, 11.724]], "sites_fractional": [["Mg", 0.3579, 0.6706, 0.3764], ["O", 0.4148, 0.9395, 0.3831], ["O", 0.4555, 0.9027, 0.8124], ["O", 0.7864, 0.2312, 0.0713], ["Si", 0.286, 0.3936, 0.6116], ["Mg", 0.29, 0.2254, 0.0736], ["O", 0.9047, 0.0592, 0.9956], ["Si", 0.4167, 0.2983, 0.4191], ["Si", 0.2151, 0.183, 0.2834], ["Si", 0.7661, 0.0986, 0.3048], ["Si", 0.1732, 0.9614, 0.1376], ["O", 0.6777, 0.4223, 0.4089], ["O", 0.657, 0.8505, 0.4944], ["O", 0.0847, 0.2217, 0.3252], ["O", 0.8418, 0.6247, 0.8164], ["Mg", 0.4699, 0.6288, 0.0698], ["Si", 0.6034, 0.0175, 0.1181], ["O", 0.224, 0.4511, 0.8959], ["Mg", 0.3318, 0.666, 0.6278], ["Si", 0.7755, 0.5542, 0.7116], ["N", 0.7082, 0.9226, 0.0439], ["Si", 0.8946, 0.1528, 0.1012], ["O", 0.9991, 0.2418, 0.1158], ["O", 0.9221, 0.8164, 0.374], ["O", 0.6564, 0.0577, 0.6109], ["O", 0.4803, 0.6057, 0.8959], ["O", 0.0822, 0.895, 0.2213], ["Si", 0.98, 0.8059, 0.2534], ["O", 0.7601, 0.684, 0.0386], ["O", 0.9137, 0.5579, 0.425], ["Si", 0.7266, 0.5514, 0.113], ["O", 0.5345, 0.6496, 0.4027], ["O", 0.3307, 0.5449, 0.0718], ["Si", 0.9219, 0.5552, 0.2876], ["O", 0.1967, 0.4035, 0.511], ["O", 0.6711, 0.7793, 0.2269], ["O", 0.2771, 0.869, 0.133], ["N", 0.0152, 0.7643, 0.6018], ["O", 0.4091, 0.7751, 0.5191], ["Mg", 0.1397, 0.5268, 0.4318], ["Si", 0.4166, 0.0077, 0.7344], ["N", 0.6414, 0.0732, 0.2411], ["N", 0.3342, 0.1991, 0.3539], ["Si", 0.7924, 0.7248, 0.8973], ["Mg", 0.8905, 0.7137, 0.4983], ["Si", 0.7554, 0.8107, 0.1308], ["Si", 0.3626, 0.9034, 0.5055], ["Mg", 0.7961, 0.4726, 0.5043], ["Mg", 0.9458, 0.8629, 0.714], ["Si", 0.1339, 0.7748, 0.5295], ["O", 0.8735, 0.0817, 0.2171], ["O", 0.0889, 0.9278, 0.7766], ["O", 0.7434, 0.0217, 0.8364], ["N", 0.2146, 0.9028, 0.5506], ["O", 0.8128, 0.3162, 0.868], ["Mg", 0.4762, 0.0872, 0.3326], ["O", 0.4078, 0.3226, 0.8626], ["O", 0.215, 0.6878, 0.933], ["Si", 0.5518, 0.3729, 0.1108], ["Mg", 0.5523, 0.8071, 0.3369], ["O", 0.615, 0.3207, 0.2236], ["N", 0.8791, 0.8402, 0.8916], ["O", 0.3449, 0.5062, 0.6627], ["O", 0.2219, 0.2185, 0.9212], ["Mg", 0.3253, 0.4357, 0.2089], ["Mg", 0.5335, 0.2089, 0.6144], ["O", 0.2639, 0.7867, 0.738], ["Mg", 0.5271, 0.2032, 0.8965], ["Si", 0.7616, 0.0635, 0.705], ["N", 0.0142, 0.4465, 0.2477], ["O", 0.7848, 0.021, 0.4186], ["O", 0.1105, 0.5434, 0.0606], ["O", 0.7589, 0.6338, 0.5975], ["Si", 0.7675, 0.3111, 0.7365], ["O", 0.795, 0.5641, 0.2325], ["Si", 0.651, 0.2964, 0.3572], ["O", 0.219, 0.5516, 0.2734], ["Si", 0.2049, 0.9047, 0.6983], ["Mg", 0.3607, 0.76, 0.8709], ["N", 0.5873, 0.5214, 0.1357], ["Si", 0.7508, 0.3359, 0.9883], ["Si", 0.0604, 0.3117, 0.22], ["O", 0.1314, 0.9573, 0.0029], ["O", 0.4234, 0.9898, 0.5974], ["Si", 0.568, 0.6546, 0.8038], ["O", 0.2753, 0.0161, 0.7564], ["Mg", 0.5776, 0.7118, 0.5481], ["Mg", 0.1626, 0.0673, 0.8795], ["O", 0.1991, 0.3185, 0.1858], ["Mg", 0.0972, 0.8153, 0.9204], ["N", 0.8167, 0.4259, 0.6671], ["Mg", 0.5312, 0.4258, 0.8364], ["O", 0.6474, 0.542, 0.7754], ["O", 0.4922, 0.9434, 0.1674], ["O", 0.6589, 0.7532, 0.8553], ["O", 0.3941, 0.3114, 0.56], ["Si", 0.2713, 0.3288, 0.8474], ["O", 0.4543, 0.7938, 0.0137], ["O", 0.7729, 0.2293, 0.3533], ["Si", 0.2261, 0.558, 0.9837], ["O", 0.8253, 0.9558, 0.6349], ["O", 0.2324, 0.3153, 0.7163], ["O", 0.5524, 0.0716, 0.0013], ["N", 0.2199, 0.0911, 0.1739], ["Si", 0.7251, 0.9622, 0.5251], ["O", 0.8881, 0.832, 0.1493], ["O", 0.4205, 0.3298, 0.1143], ["N", 0.2123, 0.6713, 0.4792], ["Mg", 0.5666, 0.9042, 0.9275], ["O", 0.7957, 0.4604, 0.036], ["O", 0.4265, 0.7336, 0.2254], ["Mg", 0.5679, 0.5153, 0.3238], ["O", 0.4819, 0.1234, 0.758], ["O", 0.8209, 0.1858, 0.6946], ["O", 0.504, 0.6983, 0.6953], ["Si", 0.8165, 0.9634, 0.9461], ["O", 0.4227, 0.4216, 0.3504], ["Si", 0.1052, 0.5586, 0.1962], ["Si", 0.4077, 0.8378, 0.1382], ["N", 0.0118, 0.6612, 0.237], ["O", 0.6281, 0.2981, 0.7347], ["N", 0.5473, 0.2274, 0.4302], ["N", 0.6081, 0.3386, 0.9806]]}, "structure_after_r2scan": {"lattice_angstrom": [[12.022, -0.265, -0.034], [-0.265, 11.548, 0.073], [-0.034, 0.073, 11.598]], "sites_fractional": [["Mg", 0.3321, 0.6692, 0.3534], ["O", 0.4116, 0.9252, 0.3818], ["O", 0.447, 0.9192, 0.7999], ["O", 0.791, 0.2364, 0.0896], ["Si", 0.278, 0.401, 0.6011], ["Mg", 0.2933, 0.2235, 0.0694], ["O", 0.8969, 0.0615, 0.0073], ["Si", 0.416, 0.3009, 0.4221], ["Si", 0.222, 0.1746, 0.2828], ["Si", 0.7556, 0.0969, 0.3195], ["Si", 0.1895, 0.96, 0.1127], ["O", 0.6758, 0.4331, 0.4133], ["O", 0.6291, 0.8463, 0.5091], ["O", 0.0953, 0.2084, 0.3253], ["O", 0.8383, 0.6202, 0.8326], ["Mg", 0.4814, 0.6168, 0.0651], ["Si", 0.6048, 0.0063, 0.1255], ["O", 0.2282, 0.4464, 0.8881], ["Mg", 0.258, 0.6783, 0.6154], ["Si", 0.788, 0.5558, 0.7133], ["N", 0.7115, 0.9177, 0.0619], ["Si", 0.8906, 0.1523, 0.1142], ["O", 0.0034, 0.233, 0.1205], ["O", 0.0072, 0.8185, 0.3848], ["O", 0.6472, 0.0552, 0.6236], ["O", 0.531, 0.568, 0.9139], ["O", 0.0936, 0.884, 0.1844], ["Si", 0.0028, 0.7991, 0.2447], ["O", 0.7626, 0.6847, 0.0535], ["O", 0.9351, 0.5512, 0.4229], ["Si", 0.7282, 0.5473, 0.1243], ["O", 0.4931, 0.663, 0.4113], ["O", 0.343, 0.5279, 0.0664], ["Si", 0.934, 0.5447, 0.2822], ["O", 0.1907, 0.3989, 0.4973], ["O", 0.6664, 0.7608, 0.2426], ["O", 0.2892, 0.8682, 0.1032], ["N", 0.0405, 0.8055, 0.6067], ["O", 0.3757, 0.7942, 0.5664], ["Mg", 0.1315, 0.5255, 0.4231], ["Si", 0.3959, 0.0216, 0.723], ["N", 0.6341, 0.0621, 0.254], ["N", 0.3363, 0.1954, 0.358], ["Si", 0.7932, 0.7251, 0.9084], ["Mg", 0.9309, 0.7036, 0.5149], ["Si", 0.7535, 0.8052, 0.1514], ["Si", 0.3494, 0.9164, 0.5061], ["Mg", 0.8056, 0.4738, 0.5055], ["Mg", 0.9366, 0.8726, 0.7227], ["Si", 0.1182, 0.8092, 0.4818], ["O", 0.8639, 0.0859, 0.2352], ["O", 0.0656, 0.9716, 0.7537], ["O", 0.7305, 0.0175, 0.8497], ["N", 0.2057, 0.9266, 0.5231], ["O", 0.8111, 0.312, 0.8781], ["Mg", 0.4743, 0.0869, 0.3437], ["O", 0.4151, 0.333, 0.8586], ["O", 0.2567, 0.6795, 0.9189], ["Si", 0.5553, 0.365, 0.1206], ["Mg", 0.5385, 0.8131, 0.3304], ["O", 0.6161, 0.3072, 0.2313], ["N", 0.873, 0.8462, 0.9005], ["O", 0.313, 0.5288, 0.6445], ["O", 0.2333, 0.2166, 0.9148], ["Mg", 0.3319, 0.4306, 0.2077], ["Mg", 0.5266, 0.2159, 0.6219], ["O", 0.2201, 0.802, 0.7428], ["Mg", 0.5193, 0.1976, 0.9057], ["Si", 0.7522, 0.0591, 0.7157], ["N", 0.0258, 0.4396, 0.2435], ["O", 0.7729, 0.0103, 0.4312], ["O", 0.1285, 0.5525, 0.0502], ["O", 0.8071, 0.637, 0.5998], ["Si", 0.7708, 0.3074, 0.7438], ["O", 0.8067, 0.5544, 0.2396], ["Si", 0.6466, 0.3011, 0.3682], ["O", 0.2249, 0.5503, 0.266], ["Si", 0.1579, 0.9098, 0.6693], ["Mg", 0.3726, 0.7671, 0.8239], ["N", 0.5928, 0.5148, 0.1516], ["Si", 0.7504, 0.3326, 0.9983], ["Si", 0.0708, 0.3023, 0.2215], ["O", 0.1506, 0.9611, 0.9775], ["O", 0.4149, 0.0185, 0.5827], ["Si", 0.5804, 0.6459, 0.812], ["O", 0.2606, 0.0179, 0.7342], ["Mg", 0.5167, 0.7263, 0.5637], ["Mg", 0.1588, 0.0776, 0.8509], ["O", 0.2044, 0.3138, 0.1835], ["Mg", 0.158, 0.8106, 0.9007], ["N", 0.8225, 0.4241, 0.6726], ["Mg", 0.5551, 0.4164, 0.8422], ["O", 0.6516, 0.5512, 0.7418], ["O", 0.4998, 0.9189, 0.1689], ["O", 0.6663, 0.7516, 0.8596], ["O", 0.3914, 0.3306, 0.5592], ["Si", 0.2824, 0.3294, 0.8399], ["O", 0.4649, 0.7851, 0.9924], ["O", 0.7606, 0.2277, 0.3743], ["Si", 0.2456, 0.5517, 0.9765], ["O", 0.8057, 0.9467, 0.6477], ["O", 0.237, 0.3159, 0.7095], ["O", 0.5561, 0.0615, 0.0063], ["N", 0.2304, 0.0857, 0.1703], ["Si", 0.7059, 0.9554, 0.5391], ["O", 0.8794, 0.8269, 0.1962], ["O", 0.4257, 0.3195, 0.1196], ["N", 0.1863, 0.6896, 0.4531], ["Mg", 0.5668, 0.9103, 0.9117], ["O", 0.7922, 0.4632, 0.04], ["O", 0.4164, 0.7159, 0.2039], ["Mg", 0.5594, 0.5332, 0.3392], ["O", 0.462, 0.1377, 0.7604], ["O", 0.8187, 0.181, 0.7033], ["O", 0.4922, 0.7006, 0.7299], ["Si", 0.811, 0.9617, 0.9574], ["O", 0.426, 0.4227, 0.347], ["Si", 0.1145, 0.5559, 0.1864], ["Si", 0.4116, 0.8233, 0.115], ["N", 0.0188, 0.6543, 0.2235], ["O", 0.634, 0.2943, 0.741], ["N", 0.5415, 0.2333, 0.4418], ["N", 0.6114, 0.3282, 0.9912]]}, "run_times": ["r²SCAN and HSE06 on the channel in our DFT code, 2 runs (3 to 12 atoms): 8 to 30 s each on 16 vCPUs (AMD EPYC, Intel Xeon).", "melt, quench and vibrations of the glass with PET-MAD, 6 runs (123 atoms): 1,501 to 3,233 s each on 4 vCPUs (AMD EPYC, Intel Xeon).", "r²SCAN relaxation of the glass in our DFT code, 6 runs (123 atoms): 155 to 397 s each on 16 vCPUs (AMD EPYC).", "levels of the glass in our DFT code, once with HSE06 and twice with dielectric-dependent PBE0, 6 runs (123 atoms): 202 to 464 s each on 16 vCPUs (AMD EPYC, Intel Xeon).", "melt and quench of the film with PET-MAD, 16 runs (147 atoms): 1,793 to 3,289 s each on 4 vCPUs (AMD EPYC).", "relaxation of the sheet on the film with PET-MAD and D3, 16 runs (183 atoms): 281 to 865 s each on 4 vCPUs (AMD EPYC, Intel Xeon).", "r²SCAN+rVV10 relaxation of the stack in our DFT code, 16 runs (183 atoms): 48 to 114 s each on 16 vCPUs (AMD EPYC)."]}